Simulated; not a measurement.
{"material": "amorphous Si₀.₆Zn₀.₄O₁.₆ on 4H-SiC", "family": "amorphous insulators on GaN and silicon carbide", "design": {"channel": "4H-SiC", "host": "Si", "guest": "Zn", "share": 0.4, "nitrogen": 0}, "what": "one periodic stack of amorphous Si₀.₆Zn₀.₄O₁.₆ and 4H-SiC(0001), with two interfaces", "formula": "Zn18C120H24O84Si147", "method": "Quenched from the melt with the learned potential PET-MAD, and partly relaxed in r²SCAN with the channel's inner planes held. The barriers use this stack's line-up, HSE06 edges for the channel, and dielectric-dependent PBE0 edges for the vibrating glass. The channel is two mirrored halves, whose backs are capped with hydrogen and face each other across a gap.", "check_against_measurements": {"summary": "Barriers for holes were compared with 18 photoemission values from three groups, mostly of simple oxides on GaN. A change of insulator within one group's values was 0.63 eV off, against 1.03 eV for predicting no change, but among the metal oxides alone it was hardly better than predicting no change. Barriers for electrons failed the same check (1.6 eV off, no better than no change), and oxynitrides, the interface's own dipole and the other properties are unchecked.", "properties": {"barrier for holes": {"bar": "missed, with an error in a change of 0.63 eV, where 0.5 was allowed and predicting no change gives 1.03", "least_change_taken_as_resolved": "0.65 eV"}}, "failed": {"barrier for electrons": "an error in a change of 1.63 eV, against a bar of 0.50 and 1.60 for predicting no change"}}, "known_limit": "Against 12 measured cases on GaN and SiC, ten of this method's conduction edges were within about 0.8 eV, as often high as low. MgO's was about 3 eV too low, and that of an oxide of Al and Ti 1.5 eV too high. So a change in the barrier for electrons between insulators was no better than predicting none.", "caveats": ["By our own rule, a cell is partly crystallised if its cations' strongest Bragg peak is over half a perfect crystal's. Glassy ones have 0.15 to 0.4 of it, and some lie between.", "The hybrid's gaps of these glasses can miss those of real films by about 2 eV either way. Silica's is 9.9 eV against a measured 8.9 (Afanas'ev and Stesmans, 2000), and MgO's barriers on GaN are 2.3 eV for holes and 0.1 for electrons, against a measured 1.2 and 2.8 (Supardan and colleagues, 2019)."], "against_photoemission": "This very pair wasn't compared. In the check's SiO₂ on 4H-SiC, the insulator's conduction edge over the channel's valence edge is 0.13 eV above one group's measured value, and the barrier for holes is 0.88 eV above one group's measured value. This design may miss by another amount.", "quench_ps": 13.8, "partly_crystallised": false, "strongest_bragg_peak_of_the_cations": 0.221, "barriers_ev": {"electrons": 0.507, "holes": 3.373}, "r2scan_gap_at_one_k_point_ev": 2.346, "largest_force_left_ev_angstrom": 0.269, "structure_from_learned_potential": {"lattice_angstrom": [[9.228, 5.328, 0.0], [-9.228, 5.328, 0.0], [0.0, 0.0, 46.819]], "sites_fractional": [["Si", 0.0031, 0.5044, 0.585], ["Si", 0.1634, 0.8281, 0.5856], ["Si", 0.9979, 0.9997, 0.5859], ["Si", 0.1644, 0.3318, 0.5825], ["Si", 0.3266, 0.6624, 0.5835], ["Si", 0.3301, 0.1683, 0.5854], ["Si", 0.4964, 0.5024, 0.5858], ["Si", 0.6645, 0.8358, 0.5868], ["Si", 0.4934, 0.0064, 0.5883], ["Si", 0.667, 0.3419, 0.5863], ["Si", 0.8298, 0.6657, 0.5859], ["Si", 0.8331, 0.1701, 0.5862], ["C", 0.1653, 0.6678, 0.5704], ["C", 0.3285, 0.9993, 0.5728], ["C", 0.1642, 0.1638, 0.5712], ["C", 0.3315, 0.5005, 0.5704], ["C", 0.4963, 0.8367, 0.5741], ["C", 0.4979, 0.3348, 0.5723], ["C", 0.6643, 0.6694, 0.5725], ["C", 0.8312, 0.0015, 0.5727], ["C", 0.6636, 0.1692, 0.5741], ["C", 0.8344, 0.5017, 0.572], ["C", 0.9994, 0.8333, 0.5726], ["C", 0.9968, 0.3348, 0.5714], ["Si", 0.1661, 0.6668, 0.5308], ["Si", 0.3324, 0.9996, 0.532], ["Si", 0.1663, 0.1655, 0.5313], ["Si", 0.3335, 0.5004, 0.5309], ["Si", 0.4997, 0.8346, 0.5324], ["Si", 0.4997, 0.3337, 0.5319], ["Si", 0.6663, 0.6674, 0.5321], ["Si", 0.8329, 0.0, 0.5321], ["Si", 0.6658, 0.1669, 0.5325], ["Si", 0.8334, 0.5, 0.5318], ["Si", 0.0001, 0.8334, 0.532], ["Si", 0.9988, 0.3335, 0.5314], ["C", 0.1667, 0.5, 0.5182], ["C", 0.3333, 0.8333, 0.5182], ["C", 0.1667, 1.0, 0.5182], ["C", 0.3333, 0.3333, 0.5182], ["C", 0.5, 0.6667, 0.5182], ["C", 0.5, 0.1667, 0.5182], ["C", 0.6667, 0.5, 0.5182], ["C", 0.8333, 0.8333, 0.5182], ["C", 0.6667, 1.0, 0.5182], ["C", 0.8333, 0.3333, 0.5182], ["C", 0.0, 0.6667, 0.5182], ["C", 0.0, 0.1667, 0.5182], ["Si", 0.1667, 0.5, 0.4778], ["Si", 0.3333, 0.8333, 0.4778], ["Si", 0.1667, 1.0, 0.4778], ["Si", 0.3333, 0.3333, 0.4778], ["Si", 0.5, 0.6667, 0.4778], ["Si", 0.5, 0.1667, 0.4778], ["Si", 0.6667, 0.5, 0.4778], ["Si", 0.8333, 0.8333, 0.4778], ["Si", 0.6667, 1.0, 0.4778], ["Si", 0.8333, 0.3333, 0.4778], ["Si", 0.0, 0.6667, 0.4778], ["Si", 0.0, 0.1667, 0.4778], ["C", 0.1667, 0.6667, 0.4643], ["C", 0.3333, 0.0, 0.4643], ["C", 0.1667, 0.1667, 0.4643], ["C", 0.3333, 0.5, 0.4643], ["C", 0.5, 0.8333, 0.4643], ["C", 0.5, 0.3333, 0.4643], ["C", 0.6667, 0.6667, 0.4643], ["C", 0.8333, 0.0, 0.4643], ["C", 0.6667, 0.1667, 0.4643], ["C", 0.8333, 0.5, 0.4643], ["C", 0.0, 0.8333, 0.4643], ["C", 0.0, 0.3333, 0.4643], ["Si", 0.1667, 0.6667, 0.424], ["Si", 0.3333, 0.0, 0.424], ["Si", 0.1667, 0.1667, 0.424], ["Si", 0.3333, 0.5, 0.424], ["Si", 0.5, 0.8333, 0.424], ["Si", 0.5, 0.3333, 0.424], ["Si", 0.6667, 0.6667, 0.424], ["Si", 0.8333, 0.0, 0.424], ["Si", 0.6667, 0.1667, 0.424], ["Si", 0.8333, 0.5, 0.424], ["Si", 0.0, 0.8333, 0.424], ["Si", 0.0, 0.3333, 0.424], ["C", 1.0, 0.5, 0.4107], ["C", 0.1667, 0.8333, 0.4107], ["C", 0.0, 0.0, 0.4107], ["C", 0.1667, 0.3333, 0.4107], ["C", 0.3333, 0.6667, 0.4107], ["C", 0.3333, 0.1667, 0.4107], ["C", 0.5, 0.5, 0.4107], ["C", 0.6667, 0.8333, 0.4107], ["C", 0.5, 1.0, 0.4107], ["C", 0.6667, 0.3333, 0.4107], ["C", 0.8333, 0.6667, 0.4107], ["C", 0.8333, 0.1667, 0.4107], ["Si", 1.0, 0.5, 0.3702], ["Si", 0.1667, 0.8333, 0.3702], ["Si", 0.0, 0.0, 0.3702], ["Si", 0.1667, 0.3333, 0.3702], ["Si", 0.3333, 0.6667, 0.3702], ["Si", 0.3333, 0.1667, 0.3702], ["Si", 0.5, 0.5, 0.3702], ["Si", 0.6667, 0.8333, 0.3702], ["Si", 0.5, 1.0, 0.3702], ["Si", 0.6667, 0.3333, 0.3702], ["Si", 0.8333, 0.6667, 0.3702], ["Si", 0.8333, 0.1667, 0.3702], ["C", 0.1667, 0.6667, 0.3567], ["C", 0.3333, 0.0, 0.3567], ["C", 0.1667, 0.1667, 0.3567], ["C", 0.3333, 0.5, 0.3567], ["C", 0.5, 0.8333, 0.3567], ["C", 0.5, 0.3333, 0.3567], ["C", 0.6667, 0.6667, 0.3567], ["C", 0.8333, 0.0, 0.3567], ["C", 0.6667, 0.1667, 0.3567], ["C", 0.8333, 0.5, 0.3567], ["C", 0.0, 0.8333, 0.3567], ["C", 0.0, 0.3333, 0.3567], ["H", 0.1667, 0.6667, 0.3339], ["H", 0.3333, 0.0, 0.3339], ["H", 0.1667, 0.1667, 0.3339], ["H", 0.3333, 0.5, 0.3339], ["H", 0.5, 0.8333, 0.3339], ["H", 0.5, 0.3333, 0.3339], ["H", 0.6667, 0.6667, 0.3339], ["H", 0.8333, 0.0, 0.3339], ["H", 0.6667, 0.1667, 0.3339], ["H", 0.8333, 0.5, 0.3339], ["H", 0.0, 0.8333, 0.3339], ["H", 0.0, 0.3333, 0.3339], ["Si", 0.9967, 0.5039, 0.0015], ["Si", 0.16, 0.834, 0.0003], ["Si", 0.9991, 0.0088, 0.9992], ["Si", 0.1674, 0.3467, 0.9991], ["Si", 0.3327, 0.6768, 0.9983], ["Si", 0.3361, 0.1751, 0.9988], ["Si", 0.5007, 0.5006, 0.9998], ["Si", 0.6654, 0.833, 0.0], ["Si", 0.4968, 0.001, 0.9983], ["Si", 0.6639, 0.3372, 0.0004], ["Si", 0.831, 0.6698, 0.0015], ["Si", 0.8329, 0.1689, 0.9997], ["C", 0.1657, 0.6702, 0.0139], ["C", 0.3301, 0.0027, 0.0118], ["C", 0.1679, 0.1753, 0.0118], ["C", 0.336, 0.5092, 0.0121], ["C", 0.5004, 0.8376, 0.0129], ["C", 0.4987, 0.3356, 0.0148], ["C", 0.6647, 0.6679, 0.0137], ["C", 0.8311, 0.0018, 0.0134], ["C", 0.6647, 0.1682, 0.012], ["C", 0.8303, 0.5024, 0.0146], ["C", 0.9977, 0.8403, 0.0136], ["C", 0.9978, 0.3367, 0.0135], ["Si", 0.167, 0.6674, 0.0539], ["Si", 0.3329, 0.0006, 0.053], ["Si", 0.1672, 0.1684, 0.053], ["Si", 0.3339, 0.5019, 0.0531], ["Si", 0.5, 0.834, 0.0534], ["Si", 0.4996, 0.3336, 0.0541], ["Si", 0.6661, 0.6665, 0.0539], ["Si", 0.8329, 0.0, 0.0537], ["Si", 0.6661, 0.1665, 0.0532], ["Si", 0.8325, 0.5001, 0.0543], ["Si", 0.9998, 0.835, 0.0538], ["Si", 0.9996, 0.3337, 0.0538], ["C", 0.1667, 0.5, 0.0671], ["C", 0.3333, 0.8333, 0.0671], ["C", 0.1667, 1.0, 0.0671], ["C", 0.3333, 0.3333, 0.0671], ["C", 0.5, 0.6667, 0.0671], ["C", 0.5, 0.1667, 0.0671], ["C", 0.6667, 0.5, 0.0671], ["C", 0.8333, 0.8333, 0.0671], ["C", 0.6667, 1.0, 0.0671], ["C", 0.8333, 0.3333, 0.0671], ["C", 0.0, 0.6667, 0.0671], ["C", 0.0, 0.1667, 0.0671], ["Si", 0.1667, 0.5, 0.1076], ["Si", 0.3333, 0.8333, 0.1076], ["Si", 0.1667, 1.0, 0.1076], ["Si", 0.3333, 0.3333, 0.1076], ["Si", 0.5, 0.6667, 0.1076], ["Si", 0.5, 0.1667, 0.1076], ["Si", 0.6667, 0.5, 0.1076], ["Si", 0.8333, 0.8333, 0.1076], ["Si", 0.6667, 1.0, 0.1076], ["Si", 0.8333, 0.3333, 0.1076], ["Si", 0.0, 0.6667, 0.1076], ["Si", 0.0, 0.1667, 0.1076], ["C", 0.1667, 0.6667, 0.121], ["C", 0.3333, 0.0, 0.121], ["C", 0.1667, 0.1667, 0.121], ["C", 0.3333, 0.5, 0.121], ["C", 0.5, 0.8333, 0.121], ["C", 0.5, 0.3333, 0.121], ["C", 0.6667, 0.6667, 0.121], ["C", 0.8333, 0.0, 0.121], ["C", 0.6667, 0.1667, 0.121], ["C", 0.8333, 0.5, 0.121], ["C", 0.0, 0.8333, 0.121], ["C", 0.0, 0.3333, 0.121], ["Si", 0.1667, 0.6667, 0.1613], ["Si", 0.3333, 0.0, 0.1613], ["Si", 0.1667, 0.1667, 0.1613], ["Si", 0.3333, 0.5, 0.1613], ["Si", 0.5, 0.8333, 0.1613], ["Si", 0.5, 0.3333, 0.1613], ["Si", 0.6667, 0.6667, 0.1613], ["Si", 0.8333, 0.0, 0.1613], ["Si", 0.6667, 0.1667, 0.1613], ["Si", 0.8333, 0.5, 0.1613], ["Si", 0.0, 0.8333, 0.1613], ["Si", 0.0, 0.3333, 0.1613], ["C", 1.0, 0.5, 0.1747], ["C", 0.1667, 0.8333, 0.1747], ["C", 0.0, 0.0, 0.1747], ["C", 0.1667, 0.3333, 0.1747], ["C", 0.3333, 0.6667, 0.1747], ["C", 0.3333, 0.1667, 0.1747], ["C", 0.5, 0.5, 0.1747], ["C", 0.6667, 0.8333, 0.1747], ["C", 0.5, 1.0, 0.1747], ["C", 0.6667, 0.3333, 0.1747], ["C", 0.8333, 0.6667, 0.1747], ["C", 0.8333, 0.1667, 0.1747], ["Si", 1.0, 0.5, 0.2151], ["Si", 0.1667, 0.8333, 0.2151], ["Si", 0.0, 0.0, 0.2151], ["Si", 0.1667, 0.3333, 0.2151], ["Si", 0.3333, 0.6667, 0.2151], ["Si", 0.3333, 0.1667, 0.2151], ["Si", 0.5, 0.5, 0.2151], ["Si", 0.6667, 0.8333, 0.2151], ["Si", 0.5, 1.0, 0.2151], ["Si", 0.6667, 0.3333, 0.2151], ["Si", 0.8333, 0.6667, 0.2151], ["Si", 0.8333, 0.1667, 0.2151], ["C", 0.1667, 0.6667, 0.2286], ["C", 0.3333, 0.0, 0.2286], ["C", 0.1667, 0.1667, 0.2286], ["C", 0.3333, 0.5, 0.2286], ["C", 0.5, 0.8333, 0.2286], ["C", 0.5, 0.3333, 0.2286], ["C", 0.6667, 0.6667, 0.2286], ["C", 0.8333, 0.0, 0.2286], ["C", 0.6667, 0.1667, 0.2286], ["C", 0.8333, 0.5, 0.2286], ["C", 0.0, 0.8333, 0.2286], ["C", 0.0, 0.3333, 0.2286], ["H", 0.1667, 0.6667, 0.2514], ["H", 0.3333, 0.0, 0.2514], ["H", 0.1667, 0.1667, 0.2514], ["H", 0.3333, 0.5, 0.2514], ["H", 0.5, 0.8333, 0.2514], ["H", 0.5, 0.3333, 0.2514], ["H", 0.6667, 0.6667, 0.2514], ["H", 0.8333, 0.0, 0.2514], ["H", 0.6667, 0.1667, 0.2514], ["H", 0.8333, 0.5, 0.2514], ["H", 0.0, 0.8333, 0.2514], ["H", 0.0, 0.3333, 0.2514], ["O", 0.402, 0.8372, 0.8515], ["O", 0.0927, 0.5994, 0.6698], ["Si", 0.4024, 0.1026, 0.644], ["O", 0.61, 0.737, 0.7717], ["Si", 0.8321, 0.353, 0.8506], ["Si", 0.3256, 0.1357, 0.8228], ["O", 0.5247, 0.3415, 0.9168], ["O", 0.9351, 0.5699, 0.7169], ["O", 0.8867, 0.2428, 0.8429], ["O", 0.2778, 0.0131, 0.6681], ["Si", 0.1502, 0.9255, 0.6916], ["Si", 0.7649, 0.9295, 0.7057], ["O", 0.5325, 0.5361, 0.7211], ["Si", 0.1636, 0.3947, 0.9307], ["Zn", 0.3201, 0.4072, 0.6429], ["O", 0.0208, 0.1013, 0.8462], ["Si", 0.05, 0.2655, 0.8424], ["Zn", 0.6401, 0.3843, 0.8858], ["O", 0.9676, 0.3615, 0.7066], ["Si", 0.6762, 0.7033, 0.8766], ["Zn", 0.923, 0.6671, 0.8537], ["Zn", 0.4889, 0.7352, 0.6438], ["Zn", 0.459, 0.6206, 0.7475], ["O", 0.9009, 0.4892, 0.8268], ["O", 0.5095, 0.484, 0.9653], ["Zn", 0.2751, 0.8705, 0.8785], ["O", 0.9986, 0.5069, 0.7707], ["O", 0.6628, 0.8499, 0.6223], ["O", 0.36, 0.2083, 0.7511], ["Si", 0.9774, 0.5896, 0.7972], ["Si", 0.1901, 0.6792, 0.6402], ["O", 0.1635, 0.3806, 0.9655], ["O", 0.1345, 0.7427, 0.8031], ["Zn", 0.5108, 0.0598, 0.8417], ["O", 0.3314, 0.1656, 0.6209], ["O", 0.1281, 0.8073, 0.9657], ["O", 0.3055, 0.6487, 0.6189], ["Si", 0.4557, 0.7321, 0.8377], ["O", 0.9595, 0.6363, 0.9202], ["O", 0.6583, 0.2635, 0.855], ["O", 0.5866, 0.8536, 0.8191], ["Si", 0.5091, 0.3423, 0.9503], ["O", 0.036, 0.5221, 0.62], ["Si", 0.6656, 0.3888, 0.6548], ["O", 0.521, 0.8363, 0.9222], ["O", 0.8709, 0.0496, 0.6824], ["O", 0.0934, 0.6833, 0.8728], ["O", 0.1227, 0.0325, 0.7136], ["O", 0.6986, 0.0202, 0.7737], ["O", 0.9995, 0.8171, 0.6781], ["O", 0.3383, 0.3002, 0.8226], ["O", 0.3615, 0.2016, 0.9642], ["O", 0.5257, 0.2318, 0.6635], ["O", 0.9894, 0.99, 0.621], ["Zn", 0.2813, 0.9949, 0.7484], ["Zn", 0.0421, 0.228, 0.6963], ["Si", 0.9511, 0.4879, 0.6891], ["O", 0.4739, 0.0261, 0.6236], ["Zn", 0.5293, 0.2267, 0.7697], ["O", 0.7224, 0.5843, 0.8678], ["Zn", 0.121, 0.6505, 0.7373], ["O", 0.2234, 0.3305, 0.7202], ["Si", 0.289, 0.4106, 0.8077], ["O", 0.4464, 0.9736, 0.7512], ["O", 0.4867, 0.5073, 0.6199], ["O", 0.8939, 0.6804, 0.7925], ["O", 0.4767, 0.1606, 0.8075], ["O", 0.3039, 0.651, 0.7276], ["Si", 0.6824, 0.8778, 0.7902], ["O", 0.0907, 0.1482, 0.7597], ["O", 0.9885, 0.5218, 0.967], ["Si", 0.0257, 0.5647, 0.8985], ["O", 0.858, 0.9334, 0.7337], ["O", 0.3443, 0.7851, 0.6607], ["O", 0.6782, 0.2216, 0.7467], ["O", 0.6477, 0.3386, 0.9658], ["Si", 0.6168, 0.0442, 0.747], ["O", 0.4823, 0.9847, 0.9635], ["Zn", 0.8374, 0.0106, 0.641], ["O", 0.6876, 0.7753, 0.6897], ["Zn", 0.3358, 0.4848, 0.8816], ["O", 0.6712, 0.3649, 0.6207], ["O", 0.3307, 0.0643, 0.8534], ["O", 0.5105, 0.6597, 0.8642], ["Zn", 0.2664, 0.5048, 0.6984], ["O", 0.1148, 0.329, 0.8106], ["O", 0.3221, 0.4177, 0.773], ["Si", 0.9258, 0.1047, 0.9437], ["O", 0.7853, 0.8559, 0.8611], ["O", 0.8819, 0.4308, 0.8821], ["O", 0.6661, 0.8155, 0.9654], ["O", 0.9954, 0.0295, 0.9643], ["O", 0.1553, 0.3696, 0.6676], ["O", 0.6436, 0.9725, 0.7176], ["Si", 0.9053, 0.94, 0.8365], ["O", 0.1142, 0.5056, 0.9162], ["Si", 0.2538, 0.2782, 0.75], ["Zn", 0.3628, 0.8118, 0.7007], ["O", 0.2937, 0.8578, 0.9184], ["O", 0.8448, 0.1776, 0.6214], ["O", 0.1622, 0.8019, 0.6217], ["O", 0.6711, 0.713, 0.9107], ["Zn", 0.9679, 0.8144, 0.6399], ["O", 0.9921, 0.8494, 0.833], ["O", 0.0613, 0.8872, 0.7616], ["O", 0.8083, 0.9836, 0.9227], ["O", 0.3221, 0.4447, 0.9196], ["Si", 0.9833, 0.6615, 0.9539], ["O", 0.4403, 0.5818, 0.6723], ["O", 0.2149, 0.8553, 0.715], ["O", 0.156, 0.3807, 0.8646], ["O", 0.361, 0.5784, 0.8197], ["O", 0.0372, 0.2299, 0.9226], ["O", 0.8133, 0.4041, 0.6681], ["Si", 0.6648, 0.8341, 0.9311], ["O", 0.8446, 0.6685, 0.9666], ["O", 0.3316, 0.7041, 0.9637], ["O", 0.8289, 0.6595, 0.6199], ["O", 0.1922, 0.0203, 0.8029], ["O", 0.8445, 0.1645, 0.9649], ["O", 0.6476, 0.5152, 0.6703], ["Si", 0.3971, 0.8458, 0.9411], ["Zn", 0.016, 0.3427, 0.6381], ["Si", 0.5818, 0.5954, 0.6897], ["O", 0.16, 0.3199, 0.6163], ["Si", 0.0573, 0.8467, 0.7984], ["O", 0.8433, 0.9328, 0.8045], ["Zn", 0.8675, 0.3817, 0.7409], ["Si", 0.0239, 0.9952, 0.7428]]}, "structure_after_r2scan": {"lattice_angstrom": [[9.228, 5.328, 0.0], [-9.228, 5.328, 0.0], [0.0, 0.0, 46.819]], "sites_fractional": [["Si", 0.0037, 0.5036, 0.5842], ["Si", 0.1637, 0.8252, 0.5848], ["Si", 0.0001, 0.9969, 0.5865], ["Si", 0.1659, 0.3324, 0.5826], ["Si", 0.3283, 0.6619, 0.5832], ["Si", 0.3332, 0.165, 0.5852], ["Si", 0.4966, 0.4987, 0.585], ["Si", 0.667, 0.8351, 0.5863], ["Si", 0.4954, 0.0019, 0.5876], ["Si", 0.6701, 0.3392, 0.5863], ["Si", 0.8306, 0.6657, 0.5864], ["Si", 0.8373, 0.169, 0.5874], ["C", 0.167, 0.666, 0.5698], ["C", 0.3302, 0.9974, 0.5727], ["C", 0.1668, 0.1635, 0.572], ["C", 0.333, 0.4994, 0.5703], ["C", 0.4983, 0.8349, 0.5737], ["C", 0.5001, 0.3325, 0.5726], ["C", 0.6642, 0.6669, 0.5725], ["C", 0.8343, 0.0011, 0.5731], ["C", 0.6667, 0.1672, 0.5746], ["C", 0.8347, 0.5012, 0.5721], ["C", 1.0, 0.8317, 0.5724], ["C", 0.9981, 0.3336, 0.5715], ["Si", 0.1665, 0.6665, 0.5306], ["Si", 0.3325, 0.9993, 0.5318], ["Si", 0.1666, 0.1652, 0.5315], ["Si", 0.3336, 0.5002, 0.5308], ["Si", 0.4999, 0.8341, 0.5322], ["Si", 0.5001, 0.3332, 0.5318], ["Si", 0.6662, 0.6668, 0.532], ["Si", 0.8335, 0.0001, 0.5322], ["Si", 0.6668, 0.1666, 0.5327], ["Si", 0.8336, 0.5002, 0.5318], ["Si", 0.0, 0.833, 0.5319], ["Si", 0.9988, 0.3331, 0.5314], ["C", 0.1667, 0.5, 0.5182], ["C", 0.3333, 0.8333, 0.5182], ["C", 0.1667, 1.0, 0.5182], ["C", 0.3333, 0.3333, 0.5182], ["C", 0.5, 0.6667, 0.5182], ["C", 0.5, 0.1667, 0.5182], ["C", 0.6667, 0.5, 0.5182], ["C", 0.8333, 0.8333, 0.5182], ["C", 0.6667, 1.0, 0.5182], ["C", 0.8333, 0.3333, 0.5182], ["C", 0.0, 0.6667, 0.5182], ["C", 0.0, 0.1667, 0.5182], ["Si", 0.1667, 0.5, 0.4778], ["Si", 0.3333, 0.8333, 0.4778], ["Si", 0.1667, 1.0, 0.4778], ["Si", 0.3333, 0.3333, 0.4778], ["Si", 0.5, 0.6667, 0.4778], ["Si", 0.5, 0.1667, 0.4778], ["Si", 0.6667, 0.5, 0.4778], ["Si", 0.8333, 0.8333, 0.4778], ["Si", 0.6667, 1.0, 0.4778], ["Si", 0.8333, 0.3333, 0.4778], ["Si", 0.0, 0.6667, 0.4778], ["Si", 0.0, 0.1667, 0.4778], ["C", 0.1667, 0.6667, 0.4643], ["C", 0.3333, 0.0, 0.4643], ["C", 0.1667, 0.1667, 0.4643], ["C", 0.3333, 0.5, 0.4643], ["C", 0.5, 0.8333, 0.4643], ["C", 0.5, 0.3333, 0.4643], ["C", 0.6667, 0.6667, 0.4643], ["C", 0.8333, 0.0, 0.4643], ["C", 0.6667, 0.1667, 0.4643], ["C", 0.8333, 0.5, 0.4643], ["C", 0.0, 0.8333, 0.4643], ["C", 0.0, 0.3333, 0.4643], ["Si", 0.1667, 0.6667, 0.424], ["Si", 0.3333, 0.0, 0.424], ["Si", 0.1667, 0.1667, 0.424], ["Si", 0.3333, 0.5, 0.424], ["Si", 0.5, 0.8333, 0.424], ["Si", 0.5, 0.3333, 0.424], ["Si", 0.6667, 0.6667, 0.424], ["Si", 0.8333, 0.0, 0.424], ["Si", 0.6667, 0.1667, 0.424], ["Si", 0.8333, 0.5, 0.424], ["Si", 0.0, 0.8333, 0.424], ["Si", 0.0, 0.3333, 0.424], ["C", 1.0, 0.5, 0.4107], ["C", 0.1667, 0.8333, 0.4107], ["C", 0.0, 0.0, 0.4107], ["C", 0.1667, 0.3333, 0.4107], ["C", 0.3333, 0.6667, 0.4107], ["C", 0.3333, 0.1667, 0.4107], ["C", 0.5, 0.5, 0.4107], ["C", 0.6667, 0.8333, 0.4107], ["C", 0.5, 1.0, 0.4107], ["C", 0.6667, 0.3333, 0.4107], ["C", 0.8333, 0.6667, 0.4107], ["C", 0.8333, 0.1667, 0.4107], ["Si", 1.0, 0.5, 0.3702], ["Si", 0.1667, 0.8333, 0.3702], ["Si", 0.0, 0.0, 0.3702], ["Si", 0.1667, 0.3333, 0.3702], ["Si", 0.3333, 0.6667, 0.3702], ["Si", 0.3333, 0.1667, 0.3702], ["Si", 0.5, 0.5, 0.3702], ["Si", 0.6667, 0.8333, 0.3702], ["Si", 0.5, 1.0, 0.3702], ["Si", 0.6667, 0.3333, 0.3702], ["Si", 0.8333, 0.6667, 0.3702], ["Si", 0.8333, 0.1667, 0.3702], ["C", 0.1667, 0.6667, 0.3567], ["C", 0.3333, 0.0, 0.3567], ["C", 0.1667, 0.1667, 0.3567], ["C", 0.3333, 0.5, 0.3567], ["C", 0.5, 0.8333, 0.3567], ["C", 0.5, 0.3333, 0.3567], ["C", 0.6667, 0.6667, 0.3567], ["C", 0.8333, 0.0, 0.3567], ["C", 0.6667, 0.1667, 0.3567], ["C", 0.8333, 0.5, 0.3567], ["C", 0.0, 0.8333, 0.3567], ["C", 0.0, 0.3333, 0.3567], ["H", 0.1667, 0.6667, 0.3339], ["H", 0.3333, 0.0, 0.3339], ["H", 0.1667, 0.1667, 0.3339], ["H", 0.3333, 0.5, 0.3339], ["H", 0.5, 0.8333, 0.3339], ["H", 0.5, 0.3333, 0.3339], ["H", 0.6667, 0.6667, 0.3339], ["H", 0.8333, 0.0, 0.3339], ["H", 0.6667, 0.1667, 0.3339], ["H", 0.8333, 0.5, 0.3339], ["H", 0.0, 0.8333, 0.3339], ["H", 0.0, 0.3333, 0.3339], ["Si", 0.9978, 0.5001, 0.0017], ["Si", 0.1618, 0.831, 0.0001], ["Si", 0.9998, 0.0043, 0.9997], ["Si", 0.1668, 0.3409, 0.0003], ["Si", 0.3337, 0.6711, 0.999], ["Si", 0.3367, 0.1727, 0.9986], ["Si", 0.5027, 0.499, 0.0002], ["Si", 0.6674, 0.83, 0.0004], ["Si", 0.4974, 0.9957, 0.9977], ["Si", 0.6641, 0.3337, 0.9995], ["Si", 0.8327, 0.6667, 0.001], ["Si", 0.8341, 0.1652, 0.9995], ["C", 0.1669, 0.6673, 0.0139], ["C", 0.3319, 0.0006, 0.0111], ["C", 0.1684, 0.1711, 0.0121], ["C", 0.3366, 0.5046, 0.0124], ["C", 0.5015, 0.8341, 0.0129], ["C", 0.4998, 0.3329, 0.0145], ["C", 0.6668, 0.6655, 0.0138], ["C", 0.8321, 0.9992, 0.0135], ["C", 0.6652, 0.1651, 0.0111], ["C", 0.8303, 0.4986, 0.0141], ["C", 0.9991, 0.8369, 0.0134], ["C", 0.9974, 0.3331, 0.0138], ["Si", 0.1671, 0.6668, 0.0539], ["Si", 0.3331, 0.0002, 0.0528], ["Si", 0.1674, 0.1675, 0.0532], ["Si", 0.3342, 0.5012, 0.0533], ["Si", 0.5003, 0.8335, 0.0534], ["Si", 0.4999, 0.3331, 0.054], ["Si", 0.6666, 0.6661, 0.0539], ["Si", 0.8329, 0.9996, 0.0537], ["Si", 0.6661, 0.166, 0.0528], ["Si", 0.8321, 0.4993, 0.054], ["Si", 0.9998, 0.8343, 0.0537], ["Si", 0.9991, 0.3331, 0.0539], ["C", 0.1667, 0.5, 0.0671], ["C", 0.3333, 0.8333, 0.0671], ["C", 0.1667, 1.0, 0.0671], ["C", 0.3333, 0.3333, 0.0671], ["C", 0.5, 0.6667, 0.0671], ["C", 0.5, 0.1667, 0.0671], ["C", 0.6667, 0.5, 0.0671], ["C", 0.8333, 0.8333, 0.0671], ["C", 0.6667, 1.0, 0.0671], ["C", 0.8333, 0.3333, 0.0671], ["C", 0.0, 0.6667, 0.0671], ["C", 0.0, 0.1667, 0.0671], ["Si", 0.1667, 0.5, 0.1076], ["Si", 0.3333, 0.8333, 0.1076], ["Si", 0.1667, 1.0, 0.1076], ["Si", 0.3333, 0.3333, 0.1076], ["Si", 0.5, 0.6667, 0.1076], ["Si", 0.5, 0.1667, 0.1076], ["Si", 0.6667, 0.5, 0.1076], ["Si", 0.8333, 0.8333, 0.1076], ["Si", 0.6667, 1.0, 0.1076], ["Si", 0.8333, 0.3333, 0.1076], ["Si", 0.0, 0.6667, 0.1076], ["Si", 0.0, 0.1667, 0.1076], ["C", 0.1667, 0.6667, 0.121], ["C", 0.3333, 0.0, 0.121], ["C", 0.1667, 0.1667, 0.121], ["C", 0.3333, 0.5, 0.121], ["C", 0.5, 0.8333, 0.121], ["C", 0.5, 0.3333, 0.121], ["C", 0.6667, 0.6667, 0.121], ["C", 0.8333, 0.0, 0.121], ["C", 0.6667, 0.1667, 0.121], ["C", 0.8333, 0.5, 0.121], ["C", 0.0, 0.8333, 0.121], ["C", 0.0, 0.3333, 0.121], ["Si", 0.1667, 0.6667, 0.1613], ["Si", 0.3333, 0.0, 0.1613], ["Si", 0.1667, 0.1667, 0.1613], ["Si", 0.3333, 0.5, 0.1613], ["Si", 0.5, 0.8333, 0.1613], ["Si", 0.5, 0.3333, 0.1613], ["Si", 0.6667, 0.6667, 0.1613], ["Si", 0.8333, 0.0, 0.1613], ["Si", 0.6667, 0.1667, 0.1613], ["Si", 0.8333, 0.5, 0.1613], ["Si", 0.0, 0.8333, 0.1613], ["Si", 0.0, 0.3333, 0.1613], ["C", 1.0, 0.5, 0.1747], ["C", 0.1667, 0.8333, 0.1747], ["C", 0.0, 0.0, 0.1747], ["C", 0.1667, 0.3333, 0.1747], ["C", 0.3333, 0.6667, 0.1747], ["C", 0.3333, 0.1667, 0.1747], ["C", 0.5, 0.5, 0.1747], ["C", 0.6667, 0.8333, 0.1747], ["C", 0.5, 1.0, 0.1747], ["C", 0.6667, 0.3333, 0.1747], ["C", 0.8333, 0.6667, 0.1747], ["C", 0.8333, 0.1667, 0.1747], ["Si", 1.0, 0.5, 0.2151], ["Si", 0.1667, 0.8333, 0.2151], ["Si", 0.0, 0.0, 0.2151], ["Si", 0.1667, 0.3333, 0.2151], ["Si", 0.3333, 0.6667, 0.2151], ["Si", 0.3333, 0.1667, 0.2151], ["Si", 0.5, 0.5, 0.2151], ["Si", 0.6667, 0.8333, 0.2151], ["Si", 0.5, 1.0, 0.2151], ["Si", 0.6667, 0.3333, 0.2151], ["Si", 0.8333, 0.6667, 0.2151], ["Si", 0.8333, 0.1667, 0.2151], ["C", 0.1667, 0.6667, 0.2286], ["C", 0.3333, 0.0, 0.2286], ["C", 0.1667, 0.1667, 0.2286], ["C", 0.3333, 0.5, 0.2286], ["C", 0.5, 0.8333, 0.2286], ["C", 0.5, 0.3333, 0.2286], ["C", 0.6667, 0.6667, 0.2286], ["C", 0.8333, 0.0, 0.2286], ["C", 0.6667, 0.1667, 0.2286], ["C", 0.8333, 0.5, 0.2286], ["C", 0.0, 0.8333, 0.2286], ["C", 0.0, 0.3333, 0.2286], ["H", 0.1667, 0.6667, 0.2514], ["H", 0.3333, 0.0, 0.2514], ["H", 0.1667, 0.1667, 0.2514], ["H", 0.3333, 0.5, 0.2514], ["H", 0.5, 0.8333, 0.2514], ["H", 0.5, 0.3333, 0.2514], ["H", 0.6667, 0.6667, 0.2514], ["H", 0.8333, 0.0, 0.2514], ["H", 0.6667, 0.1667, 0.2514], ["H", 0.8333, 0.5, 0.2514], ["H", 0.0, 0.8333, 0.2514], ["H", 0.0, 0.3333, 0.2514], ["O", 0.4224, 0.7916, 0.8529], ["O", 0.0978, 0.5233, 0.6669], ["Si", 0.4073, 0.087, 0.6445], ["O", 0.6325, 0.6928, 0.7717], ["Si", 0.8554, 0.3094, 0.8562], ["Si", 0.348, 0.0866, 0.8241], ["O", 0.5263, 0.3472, 0.9149], ["O", 0.967, 0.5336, 0.7184], ["O", 0.9291, 0.2124, 0.8538], ["O", 0.2851, 0.0072, 0.6688], ["Si", 0.1768, 0.8777, 0.6908], ["Si", 0.7914, 0.8983, 0.7089], ["O", 0.5102, 0.4924, 0.7184], ["Si", 0.1701, 0.3798, 0.9324], ["Zn", 0.3162, 0.3295, 0.6396], ["O", 0.047, 0.0575, 0.8468], ["Si", 0.0853, 0.225, 0.8473], ["Zn", 0.6638, 0.3485, 0.8899], ["O", 0.9548, 0.3035, 0.7029], ["Si", 0.6999, 0.6728, 0.8795], ["Zn", 0.9266, 0.6186, 0.8519], ["Zn", 0.4958, 0.6721, 0.6366], ["Zn", 0.4662, 0.5802, 0.751], ["O", 0.9205, 0.4321, 0.8298], ["O", 0.5182, 0.4872, 0.9655], ["Zn", 0.2866, 0.8329, 0.8777], ["O", 0.014, 0.4544, 0.7721], ["O", 0.6641, 0.8427, 0.6218], ["O", 0.3875, 0.172, 0.7515], ["Si", 0.9971, 0.5324, 0.8], ["Si", 0.1805, 0.6631, 0.6387], ["O", 0.1568, 0.3668, 0.9667], ["O", 0.1554, 0.6857, 0.8045], ["Zn", 0.5337, 0.0148, 0.8451], ["O", 0.3404, 0.1636, 0.6219], ["O", 0.1324, 0.8031, 0.9653], ["O", 0.3103, 0.6491, 0.6188], ["Si", 0.4754, 0.683, 0.8403], ["O", 0.9722, 0.6288, 0.9199], ["O", 0.6814, 0.2137, 0.8601], ["O", 0.6078, 0.798, 0.821], ["Si", 0.5073, 0.3436, 0.9498], ["O", 0.0345, 0.5212, 0.6191], ["Si", 0.6698, 0.3736, 0.6551], ["O", 0.5268, 0.8162, 0.9224], ["O", 0.8837, 0.0104, 0.6833], ["O", 0.1016, 0.6485, 0.8722], ["O", 0.1367, 0.97, 0.7158], ["O", 0.7187, 0.9745, 0.7772], ["O", 0.0322, 0.7635, 0.6753], ["O", 0.3523, 0.2456, 0.8227], ["O", 0.3611, 0.2026, 0.9636], ["O", 0.5362, 0.2134, 0.6633], ["O", 0.9961, 0.9862, 0.6217], ["Zn", 0.315, 0.962, 0.7447], ["Zn", 0.054, 0.1875, 0.6966], ["Si", 0.9599, 0.4486, 0.6892], ["O", 0.4734, 0.0134, 0.6228], ["Zn", 0.5445, 0.1694, 0.7725], ["O", 0.7426, 0.5497, 0.8717], ["Zn", 0.1457, 0.608, 0.7397], ["O", 0.2106, 0.2699, 0.726], ["Si", 0.3061, 0.3629, 0.8105], ["O", 0.473, 0.944, 0.7575], ["O", 0.4791, 0.4945, 0.6198], ["O", 0.9123, 0.6236, 0.7976], ["O", 0.5064, 0.1213, 0.8113], ["O", 0.3148, 0.5981, 0.7289], ["Si", 0.7024, 0.829, 0.792], ["O", 0.1197, 0.088, 0.7652], ["O", 0.991, 0.5163, 0.9669], ["Si", 0.0364, 0.5485, 0.9003], ["O", 0.888, 0.9114, 0.7368], ["O", 0.2985, 0.7729, 0.6619], ["O", 0.7048, 0.1801, 0.7497], ["O", 0.6448, 0.3337, 0.9644], ["Si", 0.6405, 0.0032, 0.7504], ["O", 0.4839, 0.972, 0.9627], ["Zn", 0.8377, 0.9993, 0.6415], ["O", 0.7313, 0.7393, 0.6959], ["Zn", 0.3849, 0.4198, 0.8884], ["O", 0.6784, 0.3601, 0.6209], ["O", 0.3497, 0.0194, 0.8554], ["O", 0.5337, 0.6163, 0.8668], ["Zn", 0.3057, 0.4416, 0.7018], ["O", 0.1327, 0.2907, 0.8148], ["O", 0.3369, 0.3707, 0.7756], ["Si", 0.928, 0.0948, 0.944], ["O", 0.8125, 0.8185, 0.8624], ["O", 0.89, 0.4033, 0.8863], ["O", 0.6738, 0.8119, 0.9659], ["O", 0.9966, 0.0203, 0.9646], ["O", 0.1969, 0.3184, 0.6702], ["O", 0.6671, 0.9333, 0.7211], ["Si", 0.9308, 0.8973, 0.8373], ["O", 0.1285, 0.4929, 0.917], ["Si", 0.2689, 0.2271, 0.7536], ["Zn", 0.3554, 0.7211, 0.6952], ["O", 0.2982, 0.8329, 0.9177], ["O", 0.8567, 0.1757, 0.6228], ["O", 0.1589, 0.7948, 0.6201], ["O", 0.6917, 0.7002, 0.913], ["Zn", 0.9831, 0.8118, 0.6405], ["O", 0.0204, 0.81, 0.8338], ["O", 0.0688, 0.8244, 0.7641], ["O", 0.8121, 0.9741, 0.9224], ["O", 0.3315, 0.4277, 0.9248], ["Si", 0.9888, 0.657, 0.9538], ["O", 0.4718, 0.6226, 0.6761], ["O", 0.25, 0.8172, 0.7146], ["O", 0.2157, 0.3282, 0.8669], ["O", 0.3842, 0.5319, 0.8216], ["O", 0.0437, 0.2176, 0.9228], ["O", 0.8159, 0.4, 0.6703], ["Si", 0.6738, 0.8211, 0.9316], ["O", 0.8497, 0.6646, 0.9659], ["O", 0.3351, 0.6911, 0.9641], ["O", 0.827, 0.6657, 0.6204], ["O", 0.2259, 0.9638, 0.8033], ["O", 0.8468, 0.157, 0.9645], ["O", 0.6294, 0.4901, 0.6682], ["Si", 0.4033, 0.8287, 0.9413], ["Zn", 0.0335, 0.343, 0.641], ["Si", 0.5913, 0.5825, 0.6903], ["O", 0.1664, 0.3285, 0.6166], ["Si", 0.0827, 0.794, 0.8001], ["O", 0.8638, 0.8832, 0.8057], ["Zn", 0.8891, 0.3374, 0.741], ["Si", 0.0462, 0.9426, 0.7457]]}, "definitions": "The barrier for holes is the channel's valence edge less the insulator's, and that for electrons is the insulator's conduction edge less the channel's. By our own rule, the glass's valence edge passes over one filled level for every 20 anions, which in oxides usually puts it 0.2 to 0.7 eV under the highest, and with nitrogen can put it further. Its conduction edge passes over up to as many empty levels that are spread over fewer than ten atoms.", "run_times": ["r²SCAN and HSE06 on the channel's crystal (8 atoms): 8 s on 16 vCPUs (Intel Xeon).", "melt, quench and vibrations of the glass with PET-MAD, 6 runs (122 atoms): 2,697 to 2,878 s each on 4 vCPUs (AMD EPYC).", "r²SCAN relaxation of the glass in the DFT code, 6 runs (122 atoms): 126 to 571 s each on 16 vCPUs (AMD EPYC).", "levels of the glass in the DFT code, once with HSE06 and twice with dielectric-dependent PBE0, 6 runs (122 atoms): 327 to 567 s each on 16 vCPUs (AMD EPYC, Intel Xeon).", "melt and quench of the insulator on the channel with PET-MAD, 10 runs (297 atoms): 1,307 to 3,585 s each on 16 vCPUs (AMD EPYC).", "r²SCAN relaxation of the stack in the DFT code, 10 runs (393 atoms): 208 to 593 s each on 16 vCPUs (Intel Xeon)."]}